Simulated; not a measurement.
{"material": "amorphous SiO₂/largely crystalline HfO₂ with an oxide layer of 75% Ag and 25% Mo", "family": "dipole layers between amorphous silica and largely crystalline hafnia", "design": {"dopant": "Mo", "codopant": "Ag", "share": 75}, "added_cations_1e14_per_cm2": {"Ag": 5.44, "Mo": 1.81}, "method": "Learned potentials made this structure. NEP89 quenched the two films, and PET-MAD relaxed them, and then, with every mass set to 25 u, melted the middle of the stack at 5000 K, held it at 3200 K for 4.5 ps, cooled it to 1400 K in 9 ps and then to 100 K, and relaxed it. r²SCAN at 500 eV (PAW, Γ point, dipole correction) then relaxed it for up to 12 steps, towards 0.12 eV/Å. Atoms tagged 0 stayed where the potentials put them, and those tagged 2 moved as one body. The undoped stacks' and crystalline oxides' values were calculated beforehand in the DFT code, with the same PAW files. A threshold shift is the vacuum step of a blank, which is the same stack with a layer of HfO₂, less this stack's.", "check_against_measurements": "This method missed its check: for six elements, differences between mean shifts were 0.32 V off, where 0.25 was allowed and predicting no change gives 0.44. That supports a large change's direction, and not its size. The other quantities are unchecked. No measured shift was compared for Ag. No measured shift was compared for Mo.", "limits": "There is no silicon channel, gate metal or fixed charge, and the layer was put at the interface by hand. The potentials have no explicit long-range electrostatics. PET-MAD's energies favour large dipoles more than r²SCAN's do, so it probably exaggerates differences between layers. The slab's free faces can set its gap. The melt's height is fixed by an assumed volume for each oxide, which the added thickness mostly repeats.", "note": "This is one small glass. Its step scatters from glass to glass by 0.6 to 1.2 V, depending on the layer, so only the mean of many is a prediction. A state's shares are as the DFT code divides it among the atoms, and another division would give other shares.", "zero_of_the_shifts": "The blank only adds HfO₂ to HfO₂, which should shift nothing, yet its vacuum step lies 0.26 ± 0.05 V from that of the stack with no layer, for an unknown cause. So the zero of these shifts is unsure by about that much, and those from the blank were mostly more negative than the measured ones.", "threshold_shift_of_all_cells_V": {"mean": -0.892, "standard_error": 0.084, "cells": 124, "mean_from_the_stack_with_no_layer": -0.617}, "r2SCAN": {"vacuum_step_hafnia_less_silica_eV": 0.353, "slab_gap_eV": 1.807, "highest_filled_state_shares": {"Si": 0.0, "O": 0.74, "Hf": 0.03, "Ag": 0.23, "Mo": 0.0}, "lowest_empty_state_shares": {"Si": 0.0, "O": 0.36, "Hf": 0.05, "Ag": 0.0, "Mo": 0.58}, "threshold_shift_V": -1.205, "largest_force_left_eV_per_angstrom": 0.086, "dopants": {"Ag": {"effective_coordination_number": 3.9, "oxygen_bond_angstrom": 2.385, "share_of_its_oxygens_on_Si": 0.22, "share_of_its_oxygens_on_Hf": 0.74}, "Mo": {"effective_coordination_number": 4.45, "oxygen_bond_angstrom": 1.842, "share_of_its_oxygens_on_Si": 0.0, "share_of_its_oxygens_on_Hf": 0.8}}, "Si_O_Si_bridges": 47, "oxygens_on_one_Si": 2, "O_O_bonds": 0}, "structure_from_the_learned_potentials": {"cell_angstrom": [10.5, 10.5, 29.0], "elements": "Si O Si O O O O O O Si O O O O Si Si O Si O Si O O O O Si O Si Si O O Si O O Si Si Si O O O Si O Si O O O Si Si Si Si O O O O O O O O O O O Si Si O O Si O O Si O O O O O O O Hf Hf O O Hf O O O Hf O O Hf O Hf O O Hf O Hf O O Hf Hf O O Hf O O Hf O O O O Hf Hf Hf O O O O O Hf O Hf O O O O O O O O Hf Hf O O O Hf Hf Hf O O O O O O Hf Hf O Ag O Ag O O O Mo O Ag Ag O O O Ag Mo Ag O", "tags": "00010100001101010001111001111001111101100101001000011001000111011110001111212111112121212121211111221211212122221112212222211211122122121222122211111111111111111", "positions_angstrom": [[9.522, 5.212, 6.405], [1.116, 10.161, 7.615], [8.882, 2.516, 6.398], [1.78, 9.828, 12.115], [2.77, 6.05, 5.572], [8.236, 3.196, 12.354], [8.828, 3.955, 5.621], [6.67, 3.954, 8.971], [2.35, 8.626, 5.69], [1.227, 9.735, 6.026], [0.951, 7.33, 12.604], [9.574, 5.48, 12.394], [7.623, 1.512, 6.131], [4.341, 8.197, 10.115], [9.323, 7.994, 6.344], [3.432, 4.398, 9.135], [2.025, 3.406, 5.31], [4.542, 7.228, 8.855], [2.175, 1.933, 7.361], [2.772, 0.263, 11.201], [8.712, 1.33, 10.55], [0.81, 1.865, 9.524], [2.5, 1.829, 11.546], [5.944, 7.46, 8.037], [6.15, 8.318, 6.657], [4.292, 10.21, 11.642], [10.085, 6.925, 11.913], [9.53, 7.862, 9.386], [2.677, 0.157, 9.579], [8.635, 5.38, 7.772], [1.447, 2.0, 5.903], [7.306, 9.772, 10.634], [6.289, 2.113, 10.928], [7.514, 8.28, 11.235], [9.419, 4.062, 11.655], [1.456, 2.793, 10.716], [1.71, 0.561, 5.182], [4.305, 3.078, 9.47], [6.099, 8.027, 12.003], [3.375, 7.465, 6.141], [9.518, 6.581, 5.562], [7.666, 1.743, 11.778], [7.717, 8.217, 6.237], [4.311, 5.726, 9.46], [3.365, 7.484, 7.766], [2.111, 4.739, 6.286], [1.965, 8.495, 13.09], [8.258, 4.146, 8.748], [6.875, 0.624, 7.297], [3.033, 4.495, 7.582], [9.944, 7.774, 7.851], [4.155, 9.132, 15.438], [0.308, 3.25, 11.741], [5.924, 9.937, 6.749], [8.842, 2.826, 7.996], [9.748, 9.436, 9.818], [4.935, 7.755, 5.685], [0.576, 4.932, 6.784], [10.242, 9.147, 5.656], [10.453, 6.944, 10.325], [8.492, 10.453, 9.729], [5.842, 2.639, 9.451], [5.98, 1.523, 8.289], [7.994, 7.456, 9.889], [4.587, 8.555, 11.663], [9.026, 4.347, 10.129], [8.821, 7.998, 12.229], [1.67, 0.915, 8.513], [10.326, 1.927, 6.026], [8.086, 10.448, 8.142], [2.14, 4.138, 10.098], [3.505, 7.997, 12.735], [5.139, 0.882, 20.11], [3.415, 2.67, 18.7], [1.448, 4.824, 23.813], [1.87, 3.822, 17.908], [8.453, 6.27, 22.283], [0.581, 5.604, 17.587], [3.58, 9.27, 19.32], [8.351, 8.836, 17.225], [7.422, 8.913, 19.096], [10.288, 8.582, 17.087], [6.696, 2.434, 21.807], [10.228, 2.246, 19.64], [1.442, 2.381, 23.75], [7.844, 6.728, 17.479], [3.197, 3.677, 23.389], [1.374, 6.595, 20.14], [6.698, 3.684, 23.393], [1.355, 1.007, 20.14], [4.951, 10.075, 23.81], [3.229, 0.751, 19.47], [10.195, 7.676, 21.792], [3.145, 7.314, 19.514], [8.525, 1.128, 20.045], [1.473, 8.712, 14.617], [7.326, 3.94, 17.874], [4.58, 2.4, 16.838], [6.701, 10.404, 21.996], [8.454, 10.082, 23.807], [6.902, 0.445, 19.073], [3.201, 5.148, 21.998], [4.966, 7.399, 17.644], [6.743, 6.983, 19.459], [10.198, 10.403, 21.986], [0.946, 3.935, 19.779], [3.196, 2.427, 21.802], [3.123, 3.716, 16.323], [4.951, 1.018, 22.287], [10.201, 8.93, 23.376], [1.449, 1.015, 22.275], [10.19, 2.43, 21.796], [7.207, 5.8, 14.272], [3.188, 5.466, 18.4], [8.526, 6.352, 20.14], [8.449, 2.388, 23.759], [4.951, 6.266, 22.286], [0.606, 2.238, 17.784], [3.202, 8.929, 23.38], [6.711, 7.682, 21.801], [3.205, 7.675, 21.797], [3.203, 10.4, 21.989], [4.945, 4.827, 23.818], [5.356, 1.76, 15.191], [2.471, 8.095, 17.498], [1.451, 7.634, 23.745], [3.394, 0.505, 17.376], [1.181, 7.265, 16.138], [10.268, 5.547, 19.439], [8.461, 7.638, 23.758], [6.7, 5.154, 22.004], [8.162, 0.32, 17.323], [8.449, 1.022, 22.281], [1.45, 6.261, 22.279], [4.175, 5.676, 16.729], [4.944, 2.384, 23.763], [5.622, 4.254, 16.554], [4.956, 7.634, 23.756], [8.45, 4.832, 23.814], [10.2, 5.148, 21.993], [4.901, 6.7, 20.236], [6.706, 8.932, 23.386], [10.196, 3.678, 23.385], [1.452, 10.075, 23.8], [7.618, 0.789, 15.233], [9.969, 6.479, 15.064], [9.379, 9.463, 14.109], [8.996, 3.824, 19.034], [7.87, 8.168, 15.409], [8.383, 4.508, 16.243], [4.156, 9.179, 17.132], [7.555, 0.762, 13.026], [0.474, 0.164, 17.19], [6.653, 3.422, 14.274], [6.334, 2.191, 18.033], [5.728, 9.937, 17.521], [6.315, 5.043, 19.043], [4.918, 0.609, 13.532], [8.273, 6.227, 15.554], [4.924, 3.681, 20.334], [2.783, 6.283, 15.51]]}, "structure_after_r2SCAN": {"cell_angstrom": [10.5, 10.5, 29.0], "elements": "Si O Si O O O O O O Si O O O O Si Si O Si O Si O O O O Si O Si Si O O Si O O Si Si Si O O O Si O Si O O O Si Si Si Si O O O O O O O O O O O Si Si O O Si O O Si O O O O O O O Hf Hf O O Hf O O O Hf O O Hf O Hf O O Hf O Hf O O Hf Hf O O Hf O O Hf O O O O Hf Hf Hf O O O O O Hf O Hf O O O O O O O O Hf Hf O O O Hf Hf Hf O O O O O O Hf Hf O Ag O Ag O O O Mo O Ag Ag O O O Ag Mo Ag O", "tags": "00010100001101010001111001111001111101100101001000011001000111011110001111212111112121212121211111221211212122221112212222211211122122121222122211111111111111111", "positions_angstrom": [[9.522, 5.212, 6.405], [1.116, 10.161, 7.615], [8.882, 2.516, 6.398], [1.846, 9.86, 11.858], [2.77, 6.05, 5.572], [8.236, 3.328, 12.298], [8.828, 3.955, 5.621], [6.67, 3.954, 8.971], [2.35, 8.626, 5.69], [1.227, 9.735, 6.026], [1.055, 7.423, 12.601], [9.678, 5.553, 12.372], [7.623, 1.512, 6.131], [4.38, 8.229, 10.092], [9.323, 7.994, 6.344], [3.423, 4.409, 9.135], [2.025, 3.406, 5.31], [4.542, 7.228, 8.855], [2.175, 1.933, 7.361], [2.896, 0.336, 11.099], [8.695, 1.431, 10.492], [0.808, 1.838, 9.538], [2.56, 1.879, 11.498], [5.944, 7.46, 8.037], [6.15, 8.318, 6.657], [4.398, 10.305, 11.568], [10.171, 7.027, 11.932], [9.576, 7.933, 9.396], [2.809, 0.254, 9.478], [8.635, 5.38, 7.772], [1.447, 2.0, 5.903], [7.365, 9.838, 10.659], [6.274, 2.168, 10.926], [7.585, 8.343, 11.251], [9.467, 4.146, 11.627], [1.462, 2.802, 10.704], [1.71, 0.561, 5.182], [4.296, 3.09, 9.445], [6.152, 8.092, 11.973], [3.375, 7.465, 6.141], [9.518, 6.581, 5.562], [7.677, 1.861, 11.743], [7.717, 8.217, 6.237], [4.3, 5.735, 9.466], [3.365, 7.484, 7.766], [2.111, 4.739, 6.286], [2.038, 8.653, 12.971], [8.258, 4.146, 8.748], [6.875, 0.624, 7.297], [3.033, 4.495, 7.582], [9.944, 7.774, 7.851], [4.358, 9.797, 15.236], [0.312, 3.259, 11.728], [5.924, 9.937, 6.749], [8.842, 2.826, 7.996], [9.795, 9.521, 9.79], [4.935, 7.755, 5.685], [0.576, 4.932, 6.784], [10.242, 9.147, 5.656], [10.525, 7.042, 10.333], [8.518, 10.516, 9.725], [5.828, 2.649, 9.44], [5.98, 1.523, 8.289], [8.042, 7.533, 9.886], [4.661, 8.65, 11.623], [9.07, 4.405, 10.096], [8.905, 8.084, 12.213], [1.67, 0.915, 8.513], [10.326, 1.927, 6.026], [8.086, 10.448, 8.142], [2.114, 4.151, 10.068], [3.578, 8.132, 12.702], [5.35, 1.639, 19.924], [3.639, 3.35, 18.481], [1.684, 5.645, 23.613], [2.119, 4.53, 17.736], [8.689, 7.09, 22.083], [0.797, 6.306, 17.436], [3.868, 9.986, 19.113], [8.63, 9.589, 17.084], [7.645, 9.66, 18.922], [10.56, 9.311, 16.936], [6.932, 3.254, 21.607], [10.46, 2.979, 19.45], [1.678, 3.201, 23.55], [8.074, 7.514, 17.332], [3.433, 4.497, 23.189], [1.606, 7.347, 19.94], [6.934, 4.504, 23.194], [1.59, 1.761, 19.938], [5.187, 10.895, 23.61], [3.458, 1.448, 19.282], [10.431, 8.497, 21.592], [3.383, 8.045, 19.328], [8.736, 1.903, 19.853], [1.526, 9.178, 14.404], [7.545, 4.587, 17.739], [4.798, 3.054, 16.612], [6.937, 11.224, 21.796], [8.69, 10.902, 23.608], [7.113, 1.166, 18.938], [3.437, 5.968, 21.798], [5.209, 8.11, 17.425], [6.984, 7.723, 19.268], [10.434, 11.223, 21.786], [1.198, 4.651, 19.596], [3.432, 3.247, 21.602], [3.367, 4.416, 16.137], [5.187, 1.838, 22.088], [10.437, 9.751, 23.176], [1.685, 1.835, 22.075], [10.426, 3.251, 21.596], [7.324, 6.516, 14.215], [3.436, 6.191, 18.206], [8.763, 7.107, 19.947], [8.685, 3.209, 23.559], [5.187, 7.086, 22.086], [0.815, 2.985, 17.576], [3.438, 9.749, 23.18], [6.947, 8.502, 21.601], [3.441, 8.495, 21.597], [3.439, 11.22, 21.789], [5.181, 5.647, 23.618], [5.5, 2.382, 14.943], [2.707, 8.812, 17.33], [1.687, 8.454, 23.545], [3.597, 1.184, 17.171], [1.368, 7.866, 16.084], [10.502, 6.257, 19.318], [8.697, 8.458, 23.558], [6.936, 5.974, 21.804], [8.421, 1.065, 17.192], [8.685, 1.842, 22.081], [1.686, 7.081, 22.079], [4.428, 6.356, 16.532], [5.18, 3.204, 23.563], [5.864, 4.916, 16.365], [5.192, 8.455, 23.556], [8.686, 5.652, 23.614], [10.436, 5.968, 21.794], [5.141, 7.453, 20.032], [6.942, 9.752, 23.186], [10.432, 4.498, 23.185], [1.688, 10.895, 23.6], [7.786, 1.351, 15.134], [10.147, 7.121, 14.936], [9.725, 10.038, 13.985], [9.227, 4.563, 18.882], [8.13, 8.908, 15.272], [8.581, 5.245, 16.144], [4.393, 9.869, 16.944], [7.623, 0.884, 12.987], [0.771, 0.886, 17.046], [6.857, 4.103, 14.221], [6.528, 2.853, 17.83], [5.946, 10.675, 17.326], [6.546, 5.78, 18.816], [5.086, 0.844, 13.513], [8.448, 6.958, 15.446], [5.065, 4.501, 20.122], [2.978, 6.964, 15.376]]}, "run_times": ["melt and quench of 2 cells with the learned potential PET-MAD, 64 runs (161 atoms): 1,907 to 6,423 s each on 4 vCPUs (AMD EPYC, Intel Xeon).", "r²SCAN relaxation, 124 runs (161 atoms): 119 to 1,151 s each on 16 vCPUs (AMD EPYC, Intel Xeon).", "HSE06 single point, 4 runs (161 atoms): 482 to 932 s each on 16 vCPUs (AMD EPYC, Intel Xeon)."]}